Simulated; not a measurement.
{"material": "amorphous Ta₆₅Ni₃₅", "nominal_atomic_percent": {"Ni": 35.0, "Ta": 65.0}, "how_its_cells_were_made": "The learned potential PET-MAD-S 1.6 cooled 6 melts of about 100 atoms (starting temperature 2400 to 2800 K) at 19 to 22 K/ps, with its pressure corrected to DFT's, to 45% of their starting temperature, and then to 300 K in a few ps. VASP, in r²SCAN at one k-point, without spin, then relaxed each glass's atoms and volume at 0 K. So fast a quench leaves more disorder than a real glass has, and the composition may really crystallise or unmix.", "cell": "Number 2 of 6. One cell's values scatter about the glass's.", "atoms_in_the_cell": {"Ni": 35, "Ta": 66}, "structure": {"method": "A learned potential's quench, relaxed in r²SCAN by VASP.", "cubic_cell_side_angstrom": 11.655, "positions_angstrom": {"Ni": [[2.87, 2.18, 6.82], [11.41, 5.96, 4.12], [2.12, 8.62, 10.53], [2.38, 3.83, 9.87], [7.75, 0.68, 5.5], [5.03, 1.18, 6.62], [8.59, 0.19, 7.85], [2.8, 3.16, 2.28], [2.7, 5.7, 2.9], [3.32, 8.63, 5.66], [0.6, 3.93, 6.94], [9.44, 4.95, 2.59], [6.14, 9.9, 10.86], [7.35, 10.84, 0.94], [0.22, 0.35, 0.96], [2.58, 4.79, 0.62], [1.38, 0.22, 10.62], [10.09, 10.95, 6.01], [6.07, 2.17, 4.59], [6.67, 5.13, 5.71], [4.74, 3.59, 6.01], [3.4, 6.94, 7.54], [5.27, 10.19, 6.77], [8.73, 4.52, 7.19], [7.7, 7.98, 4.63], [5.12, 1.84, 2.2], [2.13, 10.52, 8.87], [4.16, 8.39, 0.27], [5.59, 11.55, 4.5], [8.37, 1.53, 0.25], [0.63, 5.06, 11.11], [11.28, 8.69, 1.02], [8.18, 7.1, 6.97], [10.87, 6.35, 1.16], [1.27, 5.77, 8.74]], "Ta": [[10.04, 2.4, 1.96], [5.02, 5.87, 1.19], [11.37, 11.24, 8.13], [0.86, 9.65, 5.97], [0.48, 4.5, 2.17], [10.23, 8.34, 5.35], [10.83, 4.09, 9.17], [6.63, 8.47, 1.66], [2.63, 10.61, 3.93], [1.06, 8.27, 8.28], [6.57, 4.56, 10.65], [8.08, 6.21, 0.73], [1.85, 7.08, 0.7], [6.15, 7.34, 10.64], [9.89, 0.99, 4.26], [9.55, 7.86, 2.61], [8.28, 10.21, 3.57], [0.98, 1.98, 8.52], [10.56, 1.33, 10.4], [10.98, 3.51, 4.72], [0.82, 1.05, 5.7], [5.75, 7.67, 6.48], [4.89, 10.72, 1.99], [11.09, 7.01, 10.32], [5.12, 2.98, 8.81], [1.5, 6.51, 5.85], [3.38, 1.38, 9.78], [8.48, 11.15, 10.18], [9.75, 4.09, 11.56], [4.15, 6.09, 5.05], [7.07, 2.67, 6.86], [10.78, 6.22, 7.3], [9.11, 5.84, 4.97], [3.03, 4.55, 7.45], [1.84, 9.97, 1.34], [3.71, 8.03, 2.73], [9.97, 2.1, 7.16], [3.79, 10.57, 10.86], [5.9, 1.07, 11.33], [4.91, 4.0, 3.42], [7.78, 9.93, 6.34], [0.96, 8.01, 3.33], [8.6, 6.16, 9.36], [5.51, 9.23, 4.32], [9.72, 11.05, 1.24], [1.03, 2.61, 0.03], [7.11, 8.88, 8.67], [3.58, 1.5, 4.35], [3.08, 0.86, 1.07], [6.82, 6.07, 3.3], [6.0, 0.07, 8.63], [4.2, 8.8, 8.78], [3.71, 6.02, 10.1], [7.17, 3.63, 1.53], [3.05, 11.23, 6.78], [7.38, 1.01, 2.66], [8.03, 2.43, 9.5], [2.1, 3.89, 4.73], [11.41, 9.97, 10.6], [5.9, 5.62, 8.12], [8.85, 8.59, 11.3], [9.89, 8.83, 8.38], [11.34, 10.42, 3.51], [0.94, 1.58, 3.0], [8.2, 3.34, 4.29], [4.33, 3.31, 0.11]]}}, "density": {"method": "The volume that VASP's r²SCAN gave after the learned potential's quench.", "known_error": "Against 31 measured amorphous metals it was 3% high on average, and its root-mean-square error in a change was 9%.", "g_per_cm3": 14.7}, "resistivity": {"method": "Calculated by the Kubo–Greenwood formula, in r²SCAN without spin, by our plane-wave PAW DFT code, at 500 eV on a shifted 3×3×3 mesh. The formula's delta function is broadened to a half-width of 0.1 eV at 1/e of its height. The conductivity is averaged over the axes. The structure is VASP's relaxed one, with no thermal motion, so the temperature enters only by the Fermi function. Spin–orbit coupling, localisation beyond the cell, and a real sample's impurities, voids and surfaces are left out.", "known_error": "It narrowly missed our bar on 93 measured amorphous metals with under 40% of Mn, Fe and Co. It was about 10% low on average, and the root-mean-square error of the logarithm was 26% (32% among films), against 53% for one constant. By a split made afterwards, the 71 that are based on transition metals give 21% against 28%, with 83% of clearly different pairs in the right order, where our bar is 85%. All ten that measure over 300 µΩ cm came out at 0.4 to 0.7 of that. Only one of the 93 held nitrogen, and none was a boride or phosphide of an early transition metal.", "cautions": ["Some of these results are doubtful; see the notes after them."], "at_300_k_microohm_cm": 161.0, "at_other_broadenings_microohm_cm": {"0.05 eV": 173.0, "0.2 eV": 150.0, "0.4 eV": 143.0}, "notes_on_the_results": {"cautions": ["In this cell, the program found no broadening at which the conductivity is level at 300 K.", "Among the checked alloys that were calculated at 100 to 200 µΩ cm, one constant did as well as this method (22%), so a small difference from another such alloy may not be real."]}}, "density_of_states": {"method": "Our sums over the same levels, in r²SCAN without spin, by our plane-wave PAW DFT code, each broadened by exp(−x²/s²) with s = 0.15 eV, and counting both spins.", "known_error": "It wasn't checked against measurements. A measured Sommerfeld coefficient is larger than the bare one, by the electrons' coupling to vibrations and spins.", "at_the_fermi_level_per_ev_and_atom": 0.82}, "run_times": ["r²SCAN ground state and Kubo–Greenwood sums in our DFT code (101 atoms): 285 s on 16 vCPUs (AMD EPYC)."]}